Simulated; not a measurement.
{"formula": "Ca4SeS3", "space_group": "P2/c", "property": "lattice thermal conductivity", "of": {"temperature_K": 600}, "method": {"name": "the phonons' Boltzmann equation with three-phonon, four-phonon and isotope scattering, and wave-like tunnelling between branches, on forces from r²SCAN", "program": "The DFT code, phono3py 4.13 and FourPhonon 1.3, with our own scripts for the force constants", "known_error": "In our test of r²SCAN near 300 K on 44 crystals that are bonded in three dimensions, it lay typically 13% above single crystals' measured values and 50% above polycrystals', and one in ten was off by a factor of 2."}, "notes": ["Se and S are ordered here on sites with like surroundings, over which a real sample may mix them at random. The conductivity is the ordered model's. Scattering by disorder is left out, so the disordered alloy's may be several times lower, above all where it mixes unlike masses.", "The conductivity is a mean over directions, for the perfect lattice as it is at 0 K, whether or not that survives to this temperature.", "The force constants were fitted to the forces in 86 randomly displaced supercells, with Born charges found by perturbation theory with r²SCAN.", "The strongest bonds set the cubic forces' share, which says little of a loosely held atom.", "The carriers' medians are weighted by the heat that each mode carries, and that of the free path needn't be the product of the other two. These medians follow whichever modes still carry the heat, so more scattering can raise them.", "Branches are counted from the lowest at each wavevector.", "The phonons' mesh has 567 wavevectors, and a listed mode's share of the heat is that of all its equivalent wavevectors together. The modes nearest Γ also stand for the longer waves that the mesh misses, so their shares, and those of the lowest frequencies, depend on the mesh.", "Tunnelling between branches is in the conductivity, and is left out of the shares of the heat and of the medians.", "This cell is nearly made up of copies of a smaller one, whose branches it folds together, so tunnelling's share isn't settled. In our test, on structures that a learned potential relaxed and with its forces, practically pure MgO, Si and AlN in cells of 16 to 64 atoms got 11 to 25% less conductivity than in their own cells, and up to 22% of it counted as tunnelling, against under 1%.", "An element's sites are numbered in the order in which the structure lists them.", "Wavevectors q are in the reciprocal axes of the conventional cell.", "The remaining notes are on the crystal's structure and ground state.", "The gap in r²SCAN is typically 20 to 30% too narrow, by our tests."], "values": {"conductivity_W_per_m_K": 4.4, "conductivity_by_axis_W_per_m_K": {"a": 4.5, "b": 4.3, "c": 4.6}, "principal_conductivities_W_per_m_K": [4.1, 4.3, 4.8], "isotopically_pure_conductivity_W_per_m_K": 4.5, "conductivity_in_100_nm_grains_W_per_m_K": 3.1, "conductivity_by_axis_within_one_100_nm_grain_W_per_m_K": {"a": 3.1, "b": 2.9, "c": 3.3}, "frequency_below_which_heat_is_carried_in_100_nm_grains_cm-1": {"50%": 86, "90%": 187}, "percent_of_heat_by_the_lowest_three_branches_in_100_nm_grains": 60, "lattice_thermal_diffusivity_mm2_per_s": 2.6, "isochoric_heat_capacity_MJ_per_m3_K": 1.71, "heat_carriers": {"median_free_path_nm": 28, "median_speed_km_per_s": 3.1, "median_lifetime_ps": 8.3, "percent_of_heat_capacity_that_carries_half_the_heat": 1.2}, "frequency_below_which_heat_is_carried_cm-1": {"50%": 67, "90%": 163}, "percent_of_heat_by_frequency_cm-1": {"0 to 25": 13, "25 to 50": 23, "50 to 75": 20, "75 to 100": 18, "100 to 125": 8, "125 to 150": 6, "150 to 175": 4, "175 to 200": 3, "200 to 225": 1, "over 225": 4}, "percent_of_heat_by_branch": {"1": 40, "2": 16, "3": 17, "4": 4, "5": 3, "6": 2, "7 to 48": 19}, "modes_that_carry_the_most_heat": [{"branch": 1, "at": "q = (0, 1/7, 0)", "equivalent_wavevectors": 2, "frequency_cm-1": 20, "speed_km_per_s": 3.4, "lifetime_ps": 230, "percent_of_heat": 5.0}, {"branch": 2, "at": "q = (1/9, 0, −1/9)", "equivalent_wavevectors": 2, "frequency_cm-1": 22, "speed_km_per_s": 3.3, "lifetime_ps": 190, "percent_of_heat": 3.6}, {"branch": 1, "at": "q = (1/9, 0, −1/9)", "equivalent_wavevectors": 2, "frequency_cm-1": 22, "speed_km_per_s": 3.3, "lifetime_ps": 170, "percent_of_heat": 3.2}, {"branch": 3, "at": "q = (1/9, 0, 0)", "equivalent_wavevectors": 2, "frequency_cm-1": 33, "speed_km_per_s": 5.9, "lifetime_ps": 36, "percent_of_heat": 2.1}, {"branch": 3, "at": "q = (0, 0, 1/9)", "equivalent_wavevectors": 2, "frequency_cm-1": 33, "speed_km_per_s": 5.9, "lifetime_ps": 33, "percent_of_heat": 1.9}, {"branch": 1, "at": "q = (1/9, 1/7, 1/9)", "equivalent_wavevectors": 4, "frequency_cm-1": 36, "speed_km_per_s": 3.2, "lifetime_ps": 73, "percent_of_heat": 1.8}, {"branch": 1, "at": "q = (1/9, 1/7, 0)", "equivalent_wavevectors": 4, "frequency_cm-1": 27, "speed_km_per_s": 3.4, "lifetime_ps": 51, "percent_of_heat": 1.8}, {"branch": 1, "at": "q = (0, 1/7, 1/9)", "equivalent_wavevectors": 4, "frequency_cm-1": 27, "speed_km_per_s": 3.4, "lifetime_ps": 50, "percent_of_heat": 1.8}], "heat_capacity_weighted_anharmonic_linewidth_percent_of_frequency": 2.1, "that_linewidth_without_four_phonon_scattering_percent": 1.0, "cubic_forces_at_classical_thermal_displacements_percent_of_harmonic": 24, "four_phonon_percent_of_heat_carrying_phonons_scattering": 13, "tunnelling_percent_of_conductivity": null}, "structure": {"cell": {"a": 7.05, "b": 8.143, "c": 7.049, "beta": 109.48}, "sites": [["Ca", "4g", 0.2513, 0.121, 0.0043], ["Ca", "4g", 0.2573, 0.3709, 0.4987], ["Se", "2e", 0, 0.6257, 0.25], ["S", "2e", 0, 0.1239, 0.25], ["S", "2f", 0.5, 0.3738, 0.25], ["S", "2f", 0.5, 0.8761, 0.25]], "relaxed_in": "r²SCAN", "starting_structure": "a calculated one from the Alexandria database"}, "ground_state": {"method": "r²SCAN", "program": "dft", "energy_above_hull_meV_per_atom": 7, "magnetic_order": "none"}, "notes_on_the_results": {"notes": ["The direction of the lowest principal value lies 28° from the normal to b and c.", "The conductivity would be 22% higher without four-phonon scattering, and unchanged in the relaxation-time approximation.", "Our own correction for the longest sound waves, which phono3py's mesh samples poorly, gives 10% of the conductivity.", "The grains' walls are taken to scatter every phonon. The conductivity in grains includes 0.46 W/(m K) of tunnelling, which was calculated again with the walls' scattering added to the modes' widths. The values by axis within one grain include tunnelling.", "Tunnelling isn't calculated again for the mean values without four-phonon scattering and with one isotope of each element, but is held at 0.46 W/(m K).", "By the fitted force constants, the lowest optical mode at Γ is 106 cm⁻¹, with 53% of its kinetic energy on Se, 36% on Ca (19% on Ca2 and 17% on Ca1) and 11% on S; and the lowest mode of the waves that double the cell, at q = (0, 1/2, 0), is 65 cm⁻¹, with 43% of its kinetic energy on Se, 40% on Ca (35% on Ca2) and 17% on S (12% on S2). A mode can be low because its atoms are heavy, so these shares needn't show which atom is held most loosely.", "A separate calculation of its harmonic spectrum, by frozen waves, found no imaginary mode at its own wavevectors."]}, "run_times": {"this_property": ["Drawing of randomly displaced supercells: 1 s on 4 vCPUs (AMD EPYC).", "r²SCAN single point, 86 runs: from 8 s (48 atoms, 6 k-points) to 44 s (80 atoms, 12 k-points) on 16 vCPUs (AMD EPYC), summing to 23 min.", "r²SCAN single point, 4 runs (48 atoms, 4 k-points): 21 to 24 s each on 4 vCPUs (AMD EPYC), summing to 87 s.", "r²SCAN DFPT permittivity and Born charges with their ground state (16 atoms, 40 k-points, further k-points of its own for the field's response): 37 s on 16 vCPUs (AMD EPYC).", "phono3py and FourPhonon, phonon Boltzmann transport with three-phonon scattering and randomly sampled four-phonon processes, after a fit of force constants to given forces (16 atoms, 567 three-phonon q-points): 5.6 min on 16 vCPUs (AMD EPYC).", "Together these used 7.9 vCPU-hours."]}}